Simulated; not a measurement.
{"formula": "Ni2MnGeO6", "space_group": "R3", "property": "Bader charges", "method": {"name": "r²SCAN+U (U = 2.4 eV on Ni and 1.7 eV on Mn), with Bader's analysis of the density", "program": "our DFT code", "known_error": "In our tests on over 100 crystals, our DFT code's and VASP's mean charges of an element differed by 0.01 e in the median, and by about 0.3 e at most, in perchlorates, where our DFT code's match a calculation with all the electrons."}, "notes": ["Sites are numbered by element in the order of the structure's list, and are given only where an element's atoms differ by 0.05 e or more.", "A Bader charge is not an oxidation state: in a salt it's usually smaller, and in an alloy it also counts how the atoms share the space.", "Our own script averages the atoms' charges, and gives any maximum of the density on a bond between two like atoms of a non-metal or metalloid to those atoms.", "The remaining notes are on the crystal's structure and ground state.", "In our tests on oxides, the gap in r²SCAN with a U missed measured ones by 0.5 eV on average, and was about as often too wide as too narrow.", "r²SCAN+U can choose the wrong magnetic order, or give one to a crystal that really has none."], "caution": "The crystal's structure or ground state is in some doubt; see the notes after the results.", "structure": {"cell": {"a": 4.963, "c": 13.244}, "sites": [["Ni", "3a", 0, 0, 0], ["Ni", "3a", 0, 0, 0.4997], ["Mn", "3a", 0, 0, 0.204], ["Ge", "3a", 0, 0, 0.7065], ["O", "9b", 0.0462, 0.3471, 0.7729], ["O", "9b", 0.0485, 0.6997, 0.2742]], "relaxed_in": "r²SCAN+U (U = 2.4 eV on Ni and 1.7 eV on Mn)", "starting_structure": "a calculated one from the Alexandria database"}, "values": {"mean_charges_e": {"Ni": 1.34, "Mn": 2.02, "Ge": 2.52, "O": -1.2}, "charges_of_unlike_sites_e": {"O1": -1.23, "O2": -1.18}, "mean_basin_volumes_Å3": {"Ni": 8.5, "Mn": 6.8, "Ge": 6.2, "O": 10.7}}, "ground_state": {"method": "r²SCAN+U", "program": "our DFT code", "energy_above_hull_meV_per_atom": 79, "magnetic_order": "ferrimagnetic", "kind_of_order_is_decided_in_this_method": false}, "notes_on_the_results": {"notes": ["The remaining notes are on the crystal's structure and ground state.", "The magnetic order is undecided, since the lowest states are too close to rank with confidence."]}, "run_times": {"this_property": ["Our DFT code, r²SCAN+U single point with Bader charges (10 atoms, 432 k-points, spin-polarised): 86 s on 4 vCPUs (AMD EPYC)."]}}